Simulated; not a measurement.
{"formula": "SiC", "space_group": "R3m", "property": "point defect", "of": {"defect": "interstitial Li"}, "method": {"name": "r²SCAN supercell at one k-point, searched from several starting structures in PBEsol, corrected for its size, and set against HSE06's band edges", "program": "VASP 6.6.1, with our DFT code for the band edges and the permittivity, and pydefect 0.10.1 for the correction"}, "notes": ["Charges from +1 to −1 were calculated, in a supercell of 144 atoms whose images lie 9.2 Å apart. There, at one mean-value k-point, away from Γ, VASP relaxed eight defect structures with PBEsol, and then, with r²SCAN, the best at each charge that the defect held. A relaxation stops, often at its first step in the second functional, once it is predicted to gain under 4 meV more in the first or 8 meV in the second, and that gain is counted. One that runs out of steps may have up to 50 meV left. The size correction (after Kumagai and Oba) uses a static permittivity of 9.8 to 10.1 by axis.", "Only its likeliest places were calculated, so a lower one may have been missed. Only the nearest neighbours are listed, so longer bonds may be left out. HSE06 often makes so wide a gap too narrow, by a few tenths of an eV or, in the widest, by over 2 eV, so levels may lie further from one edge or both than is given, and one just inside the true gap may be missed. The edges' error also passes into the formation energies of charged states, and of those with a shallow or localised carrier.", "The remaining notes are on the crystal's structure and ground state.", "The gap in r²SCAN is typically 20 to 30% too narrow, by our tests."], "values": {"host_band_gap_eV": 2.61, "stable_charges": [1, 0], "transition_levels": [{"charges": "+1/0", "above_valence_band_eV": 2.54, "below_conduction_band_eV": 0.06, "kind": "shallow donor"}], "formation_energy_with_fermi_level_at_valence_band_top_eV": {"+1": -0.1, "0": 2.44}, "formation_energy_with_fermi_level_in_mid_gap_eV": 1.2, "growth_for_these_energies": {"favours_the_defect": "most", "chemical_potentials_from_elements_at_0_K_eV": {"Li": -0.17}, "in_equilibrium_with": ["solid Li₄C₃ from OQMD", "solid Li₁₃Si₄ from the Materials Project"]}}, "structure": {"cell": {"a": 3.079, "c": 60.41}, "sites": [["Si", "3a", 0, 0, 0], ["Si", "3a", 0, 0, 0.0834], ["Si", "3a", 0, 0, 0.2083], ["Si", "3a", 0, 0, 0.2917], ["Si", "3a", 0, 0, 0.4584], ["Si", "3a", 0, 0, 0.5833], ["Si", "3a", 0, 0, 0.7084], ["Si", "3a", 0, 0, 0.8333], ["C", "3a", 0, 0, 0.0312], ["C", "3a", 0, 0, 0.1146], ["C", "3a", 0, 0, 0.2395], ["C", "3a", 0, 0, 0.3229], ["C", "3a", 0, 0, 0.4896], ["C", "3a", 0, 0, 0.6147], ["C", "3a", 0, 0, 0.7397], ["C", "3a", 0, 0, 0.8646]], "relaxed_in": "r²SCAN", "starting_structure": "a measured one from the Crystallography Open Database"}, "ground_state": {"method": "r²SCAN", "program": "our DFT code", "energy_above_hull_meV_per_atom": 0, "magnetic_order": "none"}, "notes_on_the_results": {"notes": ["Aligned by the mean electrostatic potential, HSE06's valence-band top lies 0.49 eV below r²SCAN's, and its conduction-band bottom 0.02 eV above r²SCAN's, whose gap is 2.10 eV with the supercell's settings. Unless it is said below, a deep level stays put while those edges move, so its depth changes by that edge's shift.", "The level (+1/0) is shallow: no deeper state of its electron was found by a search that began in PBEsol, and a hydrogen-like model with a calculated band mass of 0.47 free-electron masses binds it by roughly 0.065 eV.", "At a charge of +1, it has 4 C at 1.89 Å and 6 Si at 2.26 Å.", "From its element at 0 K, whatever else that would form, it costs 0.17 eV less.", "With the Fermi level less than 0.10 eV above the valence-band top its energy is below zero, so it would form until it had pushed the Fermi level back."], "on_the_method": {"known_error": "This sort of defect wasn't checked systematically, but donors' levels deeper than 0.1 eV were 0.4 eV from measured ones on average, and anion vacancies' 0.6 eV; formation energies were 0.5 eV off for Schottky and Frenkel pairs, nearly all in halides, and a like calculation of neutral oxygen vacancies was 0.8 eV off."}}, "run_times": {"this_property": ["Our DFT code, r²SCAN single point (16 atoms, 64 k-points): 6 s on 4 vCPUs (Intel Xeon 6975P-C).", "Our DFT code, HSE06 single point with band energies (16 atoms, 64 k-points, bands at 1 k-point): 32 s on 16 vCPUs (Intel Xeon).", "Our DFT code, r²SCAN single point with band energies (16 atoms, 121 k-points, bands at 4 k-points): 5 s on 4 vCPUs (AMD EPYC 9R45).", "Our DFT code, r²SCAN DFPT Γ-point phonons, permittivity and Born charges with their ground state (16 atoms, 64 k-points, further k-points of its own for the field's response): 25 s on 16 vCPUs (AMD EPYC).", "pydefect, finite-size charge corrections, 8 runs: 2 to 4 s each on 4 vCPUs (AMD EPYC), summing to 24 s.", "Its runs, timed or not, include those on the perfect crystal, and any on an element, but not those behind its hull of competing phases."]}}